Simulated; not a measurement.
{"formula": "Ta2VGa2", "space_group": "P4/mbm", "property": "Bader charges", "method": {"name": "r²SCAN, with Bader's analysis of the density", "program": "our DFT code", "known_error": "In our tests on over 100 crystals, our DFT code's and VASP's mean charges of an element differed by 0.01 e in the median, and by about 0.3 e at most, in perchlorates, where our DFT code's match a calculation with all the electrons."}, "notes": ["A Bader charge is not an oxidation state: in a salt it's usually smaller, and in an alloy it also counts how the atoms share the space.", "Our own script averages the atoms' charges, and gives any maximum of the density on a bond between two like atoms of a non-metal or metalloid to those atoms.", "Electrons between the atoms, as in an electride, count as an atom's unless the density has a maximum there.", "The values leave out spin–orbit coupling."], "structure": {"cell": {"a": 6.637, "c": 3.564}, "sites": [["Ta", "4g", 0.1742, 0.6742, 0], ["V", "2b", 0, 0, 0.5], ["Ga", "4h", 0.3708, 0.8708, 0.5]], "relaxed_in": "r²SCAN", "starting_structure": "a calculated one from the Alexandria database"}, "values": {"mean_charges_e": {"Ta": 0.77, "V": 0.71, "Ga": -1.13}, "mean_basin_volumes_Å3": {"Ta": 16.5, "V": 12.7, "Ga": 16.4}}, "ground_state": {"method": "r²SCAN", "program": "our DFT code", "energy_above_hull_meV_per_atom": 70, "magnetic_order": "none"}, "run_times": {"this_property": ["Our DFT code, r²SCAN single point with Bader charges (10 atoms, 576 k-points): 46 s on 4 vCPUs (AMD EPYC)."]}}